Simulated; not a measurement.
{"formula": "MnPtSi", "space_group": "P-6m2", "property": "plasma frequency and Fermi velocity", "method": {"name": "r²SCAN", "program": "The DFT code and BoltzTraP2 26.3.1", "known_error": "In our tests on 28 metals, its plasma frequencies missed the measured ones by 13% in the median and were mostly too high, most of all in the magnets Fe and FeSn, at 1.7 and 2.6 times the measured."}, "notes": ["BoltzTraP2 interpolated the bands from 360 irreducible k-points. The sums over the Fermi surface are at 300 K, without spin–orbit coupling. The plasma frequency is Drude's, unscreened. All electrons are taken to have one mean free path λ, which isn't calculated. Correlations that make electrons heavier are left out.", "These are the figures of the magnetic order that is given, and can change much with that order.", "The remaining notes are on the crystal's structure and ground state.", "r²SCAN can give a metal moments that are too large, or that the real one lacks, and can choose the wrong order.", "r²SCAN's large moments on Mn made several metals' volumes over 5% too large in our tests."], "caution": "The crystal's structure or ground state is in some doubt; see the notes after the results.", "values": {"plasma_frequency_eV": 5.69, "rms_fermi_velocity_1e5_m_per_s": 6.96, "resistivity_times_mean_free_path_1e-16_ohm_m2": 11.8, "lowest_plasma_frequency_eV": 5.43, "highest_plasma_frequency_eV": 6.17, "resistivity_times_mean_free_path_along_best_axis_1e-16_ohm_m2": 8.77, "resistivity_times_mean_free_path_along_worst_axis_1e-16_ohm_m2": 14.2, "spin_polarisation_of_current_percent": 24}, "structure": {"cell": {"a": 4.134, "c": 2.952}, "sites": [["Mn", "1a", 0, 0, 0], ["Pt", "1d", "1/3", "2/3", 0.5], ["Si", "1f", "2/3", "1/3", 0.5]], "relaxed_in": "r²SCAN", "starting_structure": "a calculated one from the Alexandria database"}, "ground_state": {"method": "r²SCAN", "program": "dft", "energy_above_hull_meV_per_atom": 73, "magnetic_order": "ferromagnetic"}, "notes_on_the_results": {"notes": ["The plasma frequency is 5.43 eV in the ab plane and 6.17 along c, with a root mean square of 5.69.", "The resistivity times λ is 14.2 × 10⁻¹⁶ Ω m² in the ab plane and 8.77 along c, with a harmonic mean of 11.8.", "The mean plasma frequency is 4.48 eV for the majority spin and 3.51 eV for the minority spin, which add in squares. In these sums the two spins have 0.11 and 0.26 states per eV and atom, with root-mean-square velocities of 10.1 and 5.12 × 10⁵ m/s. With one relaxation time, the current's spin polarisation is 24%, in favour of the majority spin.", "The remaining notes are on the crystal's structure and ground state.", "The crystal lies 73 meV per atom above another structure of this formula, one built by analogy with a form of MnNiSi, in space group Pnma."]}, "run_times": {"this_property": ["r²SCAN single point with band energies, 3 runs (3 atoms, 5,888 k-points, spin-polarised): from 42 s (bands at 144 k-points) to 60 s (bands at 320 k-points) on 4 vCPUs (Intel Xeon), summing to 2.6 min.", "BoltzTraP2, band interpolation and Boltzmann transport, 2 runs (3 atoms): 14 s (7 bands, 360 irreducible k-points) and 17 s (6 bands, 144 irreducible k-points) on 4 vCPUs (AMD EPYC).", "Together these used 12 vCPU-minutes."]}}